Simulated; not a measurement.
{"formula": "Cu2HfTe2Se", "space_group": "C2/m", "property": "point defect", "of": {"defect": "Cu vacancy", "site": ["Cu", "4i", 0.287, 0, 0.5761]}, "method": {"name": "HSE06 supercell at one k-point, with the atoms held where r²SCAN left them after a search in PBEsol, and corrected for its size", "program": "VASP 6.6.1, with our DFT code for the band gap and the permittivities, and pydefect 0.10.1 for the correction"}, "notes": ["A shallow level's depth isn't the hybrid's own, since the model takes its mass and permittivity from the study in r²SCAN.", "The remaining notes are on the crystal's structure and ground state.", "r²SCAN puts Cu's and Ag's filled d levels too high, so such a compound's gap is typically 0.6 to 1.1 eV too narrow, and can close."], "caution": "Some of these results are doubtful; see the notes after them.", "structure": {"cell": {"a": 19.885, "b": 4.021, "c": 7.238, "beta": 98.39}, "sites": [["Cu", "4i", 0.0451, 0, 0.1569], ["Cu", "4i", 0.287, 0, 0.5761], ["Hf", "4i", 0.3579, 0, 0.9488], ["Te", "4i", 0.2498, 0, 0.2166], ["Te", "4i", 0.419, 0, 0.6294], ["Se", "4i", 0.083, 0, 0.854]], "relaxed_in": "r²SCAN", "starting_structure": "a calculated one from the Open Quantum Materials Database"}, "values": {"host_band_gap_eV": 0.89, "stable_charges": [0, -1], "transition_levels": [{"charges": "0/-1", "above_valence_band_eV": 0.02, "below_conduction_band_eV": 0.86, "kind": "shallow acceptor"}]}, "ground_state": {"method": "r²SCAN", "program": "our DFT code", "energy_above_hull_meV_per_atom": 14, "magnetic_order": "none"}, "notes_on_the_results": {"notes": ["Charges from +1 to −1 were calculated, in a supercell of 48 atoms whose images lie 10.8 Å apart. There, at one mean-value k-point, away from Γ, VASP relaxed eight defect structures with PBEsol, and then, with r²SCAN, the best at each charge that the defect held. A relaxation stops, often at its first step in the second functional, once it is predicted to gain under 4 meV more in the first or 8 meV in the second, and that gain is counted. One that runs out of steps may have up to 50 meV left. The size correction (after Kumagai and Oba) uses a static permittivity of 11 to 20 by axis. Of two sites it is on the one that is lowest at a charge of −1, by 0.49 eV in PBEsol. Its other charges were started only there, and on another site its levels may differ.", "VASP then ran HSE06 on two of the defect's structures and on the perfect cell, with the atoms held. Those are the states that were stable in r²SCAN or might become so, and the hybrid hasn't tested any other charge. The valence-band top is the perfect cell's highest level, moved by r²SCAN's step from its k-point to the true top, and the gap of 0.9 eV is HSE06's by our DFT code. These values leave out spin–orbit coupling, which narrows the ground state's gap by 0.09 eV.", "As the Fermi level rises through the gap, the defect's charge goes from 0 to −1. (0/−1) is shallow: no deeper state of its hole was found, and a hydrogen-like model with a calculated band mass of 0.35 free-electron masses binds it by roughly 0.024 eV. No positive state was found to be stable in the gap.", "Counting from the valence-band top, the study from r²SCAN's energies, in the same gap, has (0/−1) shallow, about 0.024 eV from the valence-band top by a hydrogen-like model.", "At a charge of −1, its 4 nearest Te (at first 2.60 to 2.67 Å away) move about 0.05 Å inwards, its 2 nearest Cu (at first 2.64 Å away) move by under 0.05 Å on average, and its nearest Hf (at first 2.86 Å away) moves about 0.05 Å inwards.", "In HSE06 some of the charge is in a band at a charge of 0, so that state is left out.", "These further numbers aren't settled. A state at a charge of 0 isn't counted, since some of the charge is in a band. If it is counted, then by HSE06's own states, at 0 and −1, (0/−1) lies 0.03 eV inside the valence band. The energy of so spread a hole depends on the cell. At its one k-point, the perfect crystal's highest filled level lies 0.33 eV below the valence-band top, and the hole gains up to 0.11 eV by exchange with itself."], "on_the_method": {"known_error": "This sort of defect wasn't checked systematically, but donors' levels deeper than 0.1 eV were 0.3 eV from measured ones on average, and anion vacancies' 0.5 eV."}}, "run_times": {"this_property": ["Our DFT code, r²SCAN single point (12 atoms, 36 k-points): 14 s on 4 vCPUs (AMD EPYC).", "Our DFT code, HSE06 single point with band energies (12 atoms, 64 k-points, bands at 4 k-points): 6.8 min on 16 vCPUs (AMD EPYC).", "Our DFT code, HSE06 single point (12 atoms, 64 k-points): 3.2 min on 16 vCPUs (AMD EPYC).", "Our DFT code, r²SCAN single point with band energies (12 atoms, 80 k-points, bands at 4 k-points): 19 s on 4 vCPUs (AMD EPYC).", "Our DFT code, r²SCAN DFPT Γ-point phonons, permittivity and Born charges with their ground state (12 atoms, 135 k-points, 375-point k-mesh for the density and further k-points of its own for the field's response): 5.8 min on 16 vCPUs (AMD EPYC).", "pydefect, finite-size charge corrections, 8 runs: 2 to 3 s each on 4 vCPUs, summing to 18 s.", "Its runs, timed or not, include those on the perfect crystal, and the semilocal search for the defect's structures."]}}